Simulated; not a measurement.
{"formula": "PaS2", "space_group": "P-62m", "property": "band gap", "method": {"name": "HSE06, without phonons or spin–orbit coupling", "program": "dft", "known_error": "In our tests HSE06 left no gap in two magnets that are measured to have one of about 1 eV or more."}, "notes": ["The calculation keeps the crystal's symmetry, so it could miss a gap that needs orbitals or charges to order, or atoms to pair.", "The remaining notes are on the crystal's structure and ground state.", "Few compounds of Pa have been made, so a missing competing phase is likelier than usual.", "A partly filled 5f shell has several states in r²SCAN, and a calculation can end in one that is up to 0.1 eV per atom above the lowest, with another gap and another ranking of the magnetic orders.", "r²SCAN puts the filled 5f levels of protactinium too high and the empty ones too low, which can close a gap.", "r²SCAN can give a metal moments that are too large, or that the real one lacks, and can choose the wrong order."], "caution": "Some of these results are doubtful; see the notes after them.", "structure": {"cell": {"a": 7.377, "c": 3.982}, "sites": [["Pa", "1a", 0, 0, 0], ["Pa", "2d", "1/3", "2/3", 0.5], ["S", "3f", 0.403, 0, 0], ["S", "3g", 0.7396, 0, 0.5]], "relaxed_in": "r²SCAN", "starting_structure": "a guess, made by putting other elements into another crystal's structure, and relaxing or resizing it with learned potentials"}, "values": {"band_gap_eV": 0.0, "sizes_of_the_largest_moments_within_atomic_spheres_μB": {"Pa": 0.89}}, "ground_state": {"method": "r²SCAN", "program": "dft", "energy_above_hull_meV_per_atom": 0, "band_gap_eV": 0.0, "band_gap_with_spin_orbit_eV": 0.0, "magnetic_order": "antiferromagnetic", "kind_of_order_is_decided_in_this_method": false}, "notes_on_the_results": {"notes": ["HSE06's state is the lower of two that were found with the d or f orbitals filled differently, by 3 meV per atom.", "The remaining notes are on the crystal's structure and ground state.", "The ground state's moments on protactinium are the spins alone, without the orbital moments that spin–orbit coupling brings. The real moments on protactinium, and their order, may be quite different, or they may vanish.", "The magnetic order is undecided, since the lowest states are too close to rank with confidence.", "Spin–orbit coupling takes the ground state's density of states at the Fermi level from 0.31 to 0.41 per eV per atom."]}, "run_times": {"this_property": ["HSE06 single point with band energies, 2 runs (18 atoms, 48 k-points, bands at 3 k-points, spin-polarised): 9.1 to 95 min each on 32 vCPUs (Intel Xeon).", "PBEsol+U single point, 3 runs (18 atoms, 6 k-points, spin-polarised): 26 to 44 s each on 4 vCPUs (Intel Xeon), summing to 1.9 min.", "PBEsol+U search for the lowest filling of the orbitals (18 atoms, 6 k-points, spin-polarised, light settings): 3.4 min on 4 vCPUs (Intel Xeon).", "Together these used 56 vCPU-hours."]}}